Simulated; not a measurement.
{"formula": "CdBeO2", "space_group": "Pna2_1", "property": "effective masses", "method": {"name": "r²SCAN without spin–orbit coupling or phonons, as the bare bands' conductivity masses, averaged over each edge's carriers at 300 K", "program": "The DFT code and BoltzTraP2 26.3.1", "known_error": "In our tests against HSE06 with spin–orbit coupling, r²SCAN's mean masses were 8% off for the electrons of 12 semiconductors and 13% off for the holes of nine, which were mostly too light."}, "notes": ["A carrier's mass is the harmonic mean over directions.", "The distance to the next band is the least at one k-point, among the states within 0.1 eV of the edge.", "Coordinates of k are in the reciprocal axes of the conventional cell.", "The remaining notes are on the crystal's structure and ground state.", "The gap of an oxide of Zn, Cd, In or tetravalent Sn in r²SCAN is often half the real one."], "structure": {"cell": {"a": 5.225, "b": 6.414, "c": 5.013}, "sites": [["Cd", "4a", 0.0908, 0.1221, 0], ["Be", "4a", 0.0632, 0.6252, 0.0069], ["O", "4a", 0.0272, 0.5759, 0.3282], ["O", "4a", 0.1252, 0.1712, 0.4382]], "relaxed_in": "r²SCAN", "starting_structure": "a calculated one from the Alexandria database"}, "values": {"electron_mass_mₑ": 0.35, "electron_masses_by_direction_mₑ": {"along b": 0.31, "along c": 0.35, "along a": 0.38}, "electron_density_of_states_mass_mₑ": 0.34, "effective_density_of_conduction_states_at_300_K_per_cm3": 4.9e+18, "conduction_bottom_at": "Γ", "distance_to_the_next_conduction_band_eV": 3.16, "hole_mass_mₑ": 1.9, "hole_masses_by_direction_mₑ": {"along c": 0.95, "along b": 3.0, "along a": 6.1}, "hole_density_of_states_mass_mₑ": 4.2, "effective_density_of_valence_states_at_300_K_per_cm3": 2.2e+20, "valence_top_at": "zone-boundary point k = (0, 0.5, 0.5)", "distance_to_the_next_valence_band_eV": 0.0}, "ground_state": {"method": "r²SCAN", "program": "dft", "energy_above_hull_meV_per_atom": 90, "magnetic_order": "none"}, "notes_on_the_results": {"notes": ["Two bands meet at the valence top."]}, "run_times": {"this_property": ["r²SCAN single point with band energies, 2 runs (16 atoms, 72 k-points): 15 s (bands at 1 k-point) and 21 s (bands at 63 k-points) on 4 vCPUs (AMD EPYC).", "r²SCAN single point with band energies, 5 runs (16 atoms, 72 k-points): from 12 s (bands at 242 k-points) to 23 s (bands at 284 k-points) on 16 vCPUs, summing to 87 s.", "BoltzTraP2, band interpolation and Boltzmann transport (16 atoms, 7 bands, 804 irreducible k-points): 31 s on 4 vCPUs (AMD EPYC).", "Together these used 28 vCPU-minutes."]}}